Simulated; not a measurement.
{"formula": "Co2N", "space_group": "Cmmm", "property": "orbital make-up of the electronic states", "method": {"name": "r²SCAN, with Löwdin's projections of the states", "program": "our DFT code", "known_error": "In our tests on 61 crystals, our DFT code and VASP agreed within 0.05 eV on a centre and 1 point on a share nine times in ten, but another choice of orbitals often changes a share by 10 to 60% of itself, and typically moves a centre by 0.1 eV, or by 0.3 for an early metal's d and 0.7 for a metal's p."}, "notes": ["Our DFT code projects the states on free atoms' orbitals, made orthogonal by Löwdin's method, and our own script averages over energy, so counts and shares are approximate.", "A shell's centre is the mean energy of the middle 80% of its filled states, over all its element's atoms, and its marks are the means around their 10% and 90% points. Its count includes its share of the bonds, so a formally empty shell has one too.", "What a shell has below the lowest energy that is counted, as in the 2s bands of N, O and F, is left out, so its count can be short.", "Energies are from the Fermi level, and states are counted down to −12 eV. A shell may have gaps between its marks, so its centre is a mean and needn't be a level. Weight in a distant band can pull a mark far out, and the centre too.", "Densities of states are of both spins, and are converged to about 5%, except beside narrow peaks and in dips. Those at the Fermi level are averaged over about 0.1 eV, so beside a steep edge they take in its tail.", "The rest of the states lies in shells that aren't named, such as most elements' outer s, or in no orbital, as between the atoms. Most metals' empty p shells aren't projected on, so their neighbours' counts and shares take in part of that weight.", "The remaining notes are on the crystal's structure and ground state.", "A real form can lie above another if it is made at high pressure or temperature. DFT can also misrank two forms, as r²SCAN puts rutile above anatase, and hcp Co above bcc.", "r²SCAN can give a metal moments that are too large, or that the real one lacks, and can choose the wrong order.", "r²SCAN puts the magnetic metals Cr, Fe and Co too low in energy beside many of their compounds, so this crystal's energy above the hull may be too high."], "caution": "The crystal's structure or ground state is in some doubt; see the notes after the results.", "values": {"filled_shells": {"Co 3d": {"electrons_per_atom": 7.7, "centre_eV": -2.4, "lower_mark_eV": -5.7, "upper_mark_eV": -0.8}, "N 2p": {"electrons_per_atom": 4.2, "centre_eV": -7.21, "lower_mark_eV": -8.6, "upper_mark_eV": -3.8}}, "states_at_the_fermi_level_per_eV_per_atom": 0.28, "mean_states_per_eV_per_atom_in_ranges_from_the_fermi_level": {"−1.5 to 0 eV": 1.22, "−0.3 to 0 eV": 0.44, "0 to 0.3 eV": 0.64, "0 to 1.5 eV": 0.82}, "shares_at_the_fermi_level_percent": {"Co 3d": 88, "N 2p": 7, "the rest": 5}, "states_at_the_fermi_level_per_eV_per_atom_of_its_element": {"Co 3d": 0.37, "N 2p": 0.063}}, "structure": {"cell": {"a": 6.13, "b": 6.546, "c": 2.795}, "sites": [["Co", "4g", 0.2942, 0, 0], ["Co", "4j", 0, 0.2135, 0.5], ["N", "2a", 0, 0, 0], ["N", "2c", 0.5, 0, 0.5]], "relaxed_in": "r²SCAN", "starting_structure": "a calculated one from the Open Quantum Materials Database"}, "ground_state": {"method": "r²SCAN", "program": "our DFT code", "energy_above_hull_meV_per_atom": 204, "magnetic_order": "antiferromagnetic"}, "notes_on_the_results": {"notes": ["Within 1.5 eV of the Fermi level the density of states, per eV and atom and averaged over about 0.1 eV, is highest (2.34) at −1.30 eV. It stays above half of that from −2.08 to −0.98 eV, which reaches beyond those 1.5 eV. Within 1.5 eV of the Fermi level it is lowest (0.28) at −0.05 eV.", "The remaining notes are on the crystal's structure and ground state.", "The crystal's relaxation began in space group P4_2/mnm with 6 atoms in the primitive cell, and didn't keep that symmetry.", "Another structure of this formula, a measured one (COD 1528414) in space group Pnnm, lies 7 meV per atom below the crystal."]}, "run_times": {"this_property": ["Our DFT code, r²SCAN single point with density of states (6 atoms, 832 k-points, 5,175-point k-mesh for the density of states, spin-polarised): 53 s on 16 vCPUs (AMD EPYC)."]}}